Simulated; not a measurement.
{"formula": "Rb2TlAs", "space_group": "P2_1/m", "property": "band gap under pressure", "method": {"name": "r²SCAN+rVV10, from cells of slightly less and more volume with the shape and atoms relaxed, at 0 K", "program": "dft", "known_error": "In our tests of r²SCAN on nine mostly stiff crystals without moments, the gap's dE/d ln V was on average 1.0 eV from the measured one and its dE/dP 7 meV per GPa, though a soft crystal's error per GPa can be many times that."}, "notes": ["The slopes leave out spin–orbit coupling, which can change them.", "The remaining notes are on the crystal's structure and ground state.", "Without spin–orbit coupling, a narrow gap in r²SCAN+rVV10 of a compound of Sb, Te, Hg or Tl can be too wide as well as too narrow."], "caution": "Some of these results are doubtful; see the notes after them.", "structure": {"cell": {"a": 7.217, "b": 4.426, "c": 10.203, "beta": 108.54}, "sites": [["Rb", "2e", 0.2031, 0.25, 0.4183], ["Rb", "2e", 0.7427, 0.25, 0.9331], ["Tl", "2e", 0.6478, 0.25, 0.2761], ["As", "2e", 0.1522, 0.25, 0.7831]], "relaxed_in": "r²SCAN+rVV10", "starting_structure": "a calculated one from the Alexandria database"}, "values": {"gap_slope_with_pressure_meV_per_GPa": 31.3, "gap_slope_with_log_volume_eV": -0.51, "least_direct_gap_slope_with_log_volume_eV": -0.52, "hydrostatic_bulk_modulus_GPa": 16.3}, "ground_state": {"method": "r²SCAN+rVV10", "program": "dft", "energy_above_hull_meV_per_atom": 0, "band_gap_eV": 0.68, "band_gap_with_spin_orbit_eV": 0.68, "magnetic_order": "none"}, "notes_on_the_results": {"notes": ["With 2% less and more volume (steps of 0.02 in ln V), and the shape and atoms relaxed, the pressure changes by +0.34 and −0.31 GPa, which is a bulk modulus of 16.3 GPa. Each 1% of volume changes a by 0.36%, b by 0.20% and c by 0.41%, and the angles too.", "The r²SCAN+rVV10 gap changes by +10 meV when squeezed and by −11 meV when stretched, so dE/d ln V is −0.51 eV and dE/dP is 31.3 meV per GPa.", "The gap stays direct, so the least direct gap has nearly the same slope.", "A slope of under 1 eV in the volume is within the method's error, so even its sign is unsure."]}, "run_times": {"this_property": ["r²SCAN+rVV10 relaxation in a fixed cell, 9 runs (8 atoms, 120 k-points): from 4 s (1 step) to 15 s (4 steps) on 16 vCPUs, summing to 85 s.", "r²SCAN+rVV10 single point with band energies, 3 runs (8 atoms, 80 k-points, bands at 44 k-points): 4 to 5 s each on 16 vCPUs (AMD EPYC), summing to 13 s.", "Together these used 26 vCPU-minutes."]}}